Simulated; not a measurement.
{"formula": "V3Ge", "space_group": "Pm-3n", "property": "relaxed structure and ground state", "method": {"name": "PBE", "program": "VASP 6.6.1", "in_general": "The crystal is relaxed with density functional theory in VASP, a plane-wave PAW code, using PBE, a GGA functional, with spin. DFT starts from a learned potential's guess (PET-MAD or PET-OMat) where that lies near the starting structure, and from the starting structure too where the guess goes far. A few collinear magnetic orders are tried wherever a moment survives, and the relaxation keeps the starting symmetry unless such an order lowers it. All this is at 0 K, for perfectly ordered crystals, without zero-point energy, spin–orbit coupling, a Hubbard U or long-range dispersion forces. VASP gives the energies, forces and stresses, and our own optimiser moves the atoms and the cell, with the stress corrected for the finite cutoff."}, "structure": {"cell": {"a": 4.763}, "sites": [["V", "6c", 0.25, 0, 0.5], ["Ge", "2a", 0, 0, 0]], "relaxed_in": "PBE", "starting_structure": "a measured one from the Crystallography Open Database", "before_relaxation": {"space_group": "Pm-3n", "cell": {"a": 4.775}, "sites": [["V", "6c", 0.25, 0, 0.5], ["Ge", "2a", 0, 0, 0]]}}, "values": {"volume_Å3_per_atom": 13.51, "density_g_per_cm3": 6.93, "formation_energy_eV_per_atom": -0.333, "band_gap_eV": 0.0, "magnetic_order": "none"}, "measured": ["Measured at an unlisted temperature: a = 4.775 Å (Soviet Physics - Solid State (New York) 20, 2090, 1978; COD 1538974). The relaxed volume is 0.8% smaller."], "notes_on_the_results": {"notes": ["Relaxed V₃Ge: space group Pm-3n, 8 atoms in the primitive cell, 13.51 Å³ per atom, 6.93 g/cm³", "Neighbours: V has 10 V (2 at 2.38 and 8 at 2.92 Å) and 4 Ge at 2.66 Å. Ge has 12 V at 2.66 Å [icosahedron].", "Formation energy: −0.333 eV per atom, from bcc V (space group Im-3m) and Ge (space group Fd-3m).", "Magnetism: no moments. No lower state came from starting with parallel or opposed spins. The first, coarse run had moments, which died in the relaxation.", "Band gap (PBE): none, so it is a metal. The density of states at the Fermi level, averaged over about 0.1 eV, is 1.82 per eV per atom."]}, "run_times": {"this_calculation": ["VASP, PBE single point, 6 runs (8 atoms): from 28 s (256 k-points, light settings) to 83 s (256 k-points, spin-polarised, light settings) on 16 vCPUs, summing to 5.1 min.", "VASP, PBE single point, 3 runs (16 atoms, 128 k-points, spin-polarised, light settings): 3.4 to 4.6 min each on 32 vCPUs, summing to 12 min.", "The learned potential PET-OMat, finite-difference Hessian to precondition DFT's relaxation, 2 runs (8 atoms): 8 to 11 s each on 4 vCPUs (AMD EPYC).", "VASP, PBE relaxation, 2 runs (8 atoms, 256 k-points, spin-polarised, 3 steps): 3.3 min each on 16 vCPUs (AMD EPYC).", "VASP, PBE single point with band energies (8 atoms, 500 k-points, bands at 72 k-points): 1.9 min on 16 vCPUs (AMD EPYC).", "Together these used 10 vCPU-hours."]}}